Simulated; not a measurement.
{"formula": "MgFe2AsO4", "space_group": "C2/c", "property": "Bader charges", "method": {"name": "r²SCAN+U (U = 2.5 eV on Fe), with Bader's analysis of the density", "program": "our DFT code", "known_error": "In our tests on over 100 crystals, our DFT code's and VASP's mean charges of an element differed by 0.01 e in the median, and by about 0.3 e at most, in perchlorates, where our DFT code's match a calculation with all the electrons."}, "notes": ["A Bader charge is not an oxidation state: in a salt it's usually smaller, and in an alloy it also counts how the atoms share the space.", "Our own script averages the atoms' charges, and gives any maximum of the density on a bond between two like atoms of a non-metal or metalloid to those atoms.", "Electrons between the atoms, as in an electride, count as an atom's unless the density has a maximum there.", "The remaining notes are on the crystal's structure and ground state.", "r²SCAN+U can choose the wrong magnetic order, or give one to a crystal that really has none."], "caution": "The crystal's structure or ground state is in some doubt; see the notes after the results.", "structure": {"cell": {"a": 8.174, "b": 8.754, "c": 6.127, "beta": 124.99}, "sites": [["Mg", "4c", 0.25, 0.25, 0], ["Fe", "4a", 0, 0, 0], ["Fe", "4d", 0.25, 0.25, 0.5], ["As", "4b", 0, 0.5, 0], ["O", "8f", 0.0179, 0.256, 0.5242], ["O", "8f", 0.2069, -0.0116, 0.3905]], "relaxed_in": "r²SCAN+U (U = 2.5 eV on Fe)", "starting_structure": "a calculated one from the Alexandria database"}, "values": {"mean_charges_e": {"Mg": 1.76, "Fe": 1.4, "As": 1.08, "O": -1.41}, "mean_basin_volumes_Å3": {"Mg": 5.1, "Fe": 9.9, "As": 14.6, "O": 12.6}}, "ground_state": {"method": "r²SCAN+U", "program": "our DFT code", "energy_above_hull_meV_per_atom": 409, "magnetic_order": "antiferromagnetic"}, "notes_on_the_results": {"notes": ["The remaining notes are on the crystal's structure and ground state.", "The crystal comes out as a metal with its U, which suits insulators: a U favours moments, and an order of charges or orbitals that would open a gap can be missed."]}, "run_times": {"this_property": ["Our DFT code, r²SCAN+U single point with Bader charges (16 atoms, 252 k-points, spin-polarised): 66 s on 16 vCPUs (AMD EPYC)."]}}